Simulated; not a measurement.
{"formula": "ZnSnO3", "space_group": "Pnma", "property": "large polarons", "method": {"name": "r²SCAN, by Fröhlich's model and Feynman's solution of it, from the band masses, the Born charges and the vibrations at Γ", "program": "dft", "known_error": "In our tests on six simple semiconductors and halides, the electrons' coupling lay within 20% of the value that follows from measurements in five (listed by Devreese, arXiv:cond-mat/0004497) and was half of it in CuCl (whose measured phonon we took from memory), and holes, edges of d or f bands and compounds of Pb, Bi or Po weren't tested."}, "notes": ["The values leave out spin–orbit coupling.", "The remaining notes are on the crystal's structure and ground state.", "The gap of an oxide of Zn, Cd, In or tetravalent Sn in r²SCAN is often half the real one."], "caution": "Some of these results are doubtful; see the notes after them.", "values": {"electron_frohlich_coupling": null, "electron_polaron_binding_meV": null, "electron_polaron_mass_m_e": null, "hole_frohlich_coupling": null, "hole_polaron_binding_meV": null, "hole_polaron_mass_m_e": null, "mean_longitudinal_polar_phonon_meV": null}, "structure": {"cell": {"a": 5.323, "b": 7.809, "c": 5.292}, "sites": [["Zn", "4c", 0.0293, 0.25, 0.4927], ["Sn", "4a", 0, 0, 0], ["O", "4c", 0.4077, 0.25, 0.3735], ["O", "8d", 0.1727, 0.5701, 0.3317]], "relaxed_in": "r²SCAN", "starting_structure": "a calculated one from the Open Quantum Materials Database"}, "ground_state": {"method": "r²SCAN", "program": "dft", "energy_above_hull_meV_per_atom": 73, "magnetic_order": "none"}, "notes_on_the_results": {"notes": ["A vibration at Γ is imaginary, at 57i cm⁻¹, so the crystal would distort. That vibration's kinetic energy is 65% O, 19% Sn and 16% Zn. The model can't be solved with that vibration. ε∞, which doesn't depend on the vibrations, is 4.47.", "The remaining notes are on the crystal's structure and ground state.", "Another structure of this formula, one from the Materials Project in space group R3c, lies 41 meV per atom below the crystal."]}, "run_times": {"this_property": ["r²SCAN DFPT Γ-point phonons, permittivity and Born charges with their ground state (20 atoms, 72 k-points, further k-points of its own for the field's response): 96 s on 16 vCPUs (Intel Xeon).", "r²SCAN single point with band energies, 2 runs (20 atoms, 36 k-points): 13 s (bands at 56 k-points) and 16 s (bands at 105 k-points) on 16 vCPUs (Intel Xeon).", "r²SCAN single point with band energies, 3 runs (20 atoms, 36 k-points): from 9 s (bands at 4 k-points) to 12 s (bands at 14 k-points) on 4 vCPUs (Intel Xeon), summing to 32 s.", "Together these used 35 vCPU-minutes."]}}